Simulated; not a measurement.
{"title": "The resistivity that dilute Au adds to Mo", "method": "Plane-wave PAW DFT in our DFT code, at 570 eV with a Fermi–Dirac smearing of 0.1 eV. In a small cell of 64 sites, r²SCAN relaxed each defect from one or more shaken starts with no symmetry, and the lowest end was searched for lower electronic and magnetic states in each functional but LAK, which is run without spin, and only where r²SCAN finds no moment. A moment that gains under 0.01 eV is dropped. That form, and up to two within 0.2 eV of it, were then relaxed with their symmetry held in a large cell of 216 sites at the crystal's own lattice, which chose between them. The resistivity is that of a lone defect in the infinite metal, to all orders in the large cell's self-consistent potential (on 4×4×4 k-points), and is averaged over its equivalent sites and orientations. One at.% is one defect for each 100 of the crystal's atoms. PBEsol, RPBE and LAK take the same structure, scaled to their own volume of the crystal. It's the cold, dilute limit, with no phonons, clusters or Kondo effect, and with no spin–orbit coupling unless that is named.", "our tests": "In our r²SCAN tests on about ten symmetric defects in six good metals, a denser mesh or a smearing of 0.04 eV changed the resistivity by at most 2%, and a cell of half the size by at most 4% (or 5% for one very weak scatterer). On 28 impurities' places, about twice as many fresh starts of the same kinds found nothing lower by more than about 0.01 eV, but other kinds of start often did. The functionals' spread is no bound on the error. Where H, B, C, N, O, F, P, S, Cl or Ar stands for a host atom, it was also searched from farther off that site. That found a lower form or pair at about one site in five, as their records say. Other guests had that search only in a few roomy hosts. About 600 of the searched sites also had a wider search in VASP, which led to a still lower form or pair at about 4% of them, so some of the rest probably have one too.", "lab check": "This method passed its lab check on elemental metals. The main method differed from the measured residual resistivities of 67 solutes and vacancies, in 12 elemental metals, by 30% on average, where our limit for passing is 35%. The 6 vacancies were off by a factor of 1.6 on average (5 too high), and the 12 solutes in cobalt by a factor of 1.6 on average (11 too low). The worst was a magnetic solute, too low by a factor of 4.9 in r²SCAN, but within a quarter in three other functionals. The main method differed from 6 less certain values, among them Ru's only two, by a factor of 2.3 on average. We found no measurement for Rh, Ir or a compound.", "host": {"formula": "Mo", "structure": "bcc", "space group": "Im-3m (229)", "a, b and c in r²SCAN, Å": [3.151, 3.151, 3.151]}, "defects": [{"defect": "Au on the Mo site", "the added resistivity in the dilute limit, in µΩ·cm per at.%, as a mean over directions": {"r²SCAN": 7.06, "PBEsol": 6.89, "RPBE": 7.04, "LAK": 7.4}, "the methods' range, as % of their mean": 7, "that resistivity from the small cell, in r²SCAN": {"relaxed": 6.76, "with the host's atoms left on their sites": 5.82, "relaxed, with spin–orbit coupling": 7.0}, "the relaxed defect, in r²SCAN": {"nearest atoms' distances from it, Å (and those of their sites in the perfect crystal)": ["8 Mo at 2.80 (2.73)", "6 Mo at 3.10 (3.15)"], "largest move of a host atom, Å": 0.07, "swelling of the crystal at a fixed number of sites, Å³, from the stress": 1.6, "Bader charge, e": -1.15}, "search": {"starts": 1}}], "series": ["The resistivity of Au in place of an atom in conductors for wiring", "The resistivity of foreign atoms on the Mo site of Mo"], "structures, in r²SCAN": {"crystal": {"primitive vectors, Å": [[-1.5755, 1.5755, 1.5755], [1.5755, -1.5755, 1.5755], [1.5755, 1.5755, -1.5755]], "atoms, Å": ["Mo 0 0 0"], "supercell, in primitive vectors": [[6, 0, 0], [0, 6, 0], [0, 0, 6]]}, "Au on the Mo site": {"place in the crystal, Å": [0.0, 0.0, 0.0], "nearest atoms, from there": ["Au 0 0 0", "Mo 1.617 1.617 -1.617", "Mo -1.617 -1.617 1.617", "Mo 1.617 -1.617 1.617", "Mo -1.617 1.617 -1.617", "Mo -1.617 1.617 1.617", "Mo 1.617 1.617 1.617", "Mo 1.617 -1.617 -1.617", "Mo -1.617 -1.617 -1.617", "Mo 3.104 0 0", "Mo -3.104 0 0", "Mo 0 3.104 0", "Mo 0 0 3.104", "Mo 0 -3.104 0", "Mo 0 0 -3.104", "Mo 0 -3.158 3.158", "Mo 0 3.158 -3.158", "Mo -3.158 0 3.158", "Mo 3.158 3.158 0", "Mo 3.158 0 3.158", "Mo -3.158 3.158 0", "Mo 0 3.158 3.158", "Mo 0 -3.158 -3.158", "Mo 3.158 0 -3.158", "Mo 3.158 -3.158 0", "Mo -3.158 0 -3.158", "Mo -3.158 -3.158 0"]}}, "run_times": ["r²SCAN relaxation of the perfect crystal in our DFT code (1 atoms): 5 s on 8 vCPUs (AMD EPYC).", "r²SCAN relaxations from several starts, without symmetry, in our DFT code (64 atoms): 950 s on 16 vCPUs (Intel Xeon).", "r²SCAN search for lower electronic states in our DFT code (64 atoms): 1,839 s on 16 vCPUs (AMD EPYC 9755).", "PBEsol stresses of the perfect crystal, for its volume, in our DFT code (1 atoms): 10 s on 8 vCPUs (AMD EPYC).", "PBEsol search for lower electronic states in our DFT code (64 atoms): 107 s on 16 vCPUs (AMD EPYC 9R45).", "RPBE stresses of the perfect crystal, for its volume, in our DFT code (1 atoms): 6 s on 8 vCPUs (AMD EPYC).", "RPBE search for lower electronic states in our DFT code (64 atoms): 519 s on 16 vCPUs (Intel Xeon 6975P-C).", "r²SCAN relaxation in our DFT code (216 atoms): 142 s on 16 vCPUs (AMD EPYC).", "r²SCAN residual resistivity in our DFT code, 3 runs (64 to 216 atoms): 39 to 885 s each on 16 vCPUs (AMD EPYC, Intel Xeon Platinum 8488C).", "PBEsol residual resistivity in our DFT code (216 atoms): 651 s on 16 vCPUs (Intel Xeon 6975P-C).", "RPBE residual resistivity in our DFT code (216 atoms): 443 s on 16 vCPUs (Intel Xeon 6975P-C).", "LAK stresses of the perfect crystal, for its volume, in our DFT code (1 atoms): 7 s on 8 vCPUs (AMD EPYC).", "LAK residual resistivity in our DFT code, in which at least one calculation stopped for want of memory: 356 s on 16 vCPUs (Intel Xeon 6975P-C).", "LAK residual resistivity in our DFT code (216 atoms): 29 s on one H100.", "r²SCAN+SOC residual resistivity in our DFT code (64 atoms): 366 s on 16 vCPUs (AMD EPYC).", "r²SCAN single point on the perfect supercell in our DFT code, 2 runs (64 to 216 atoms): 11 to 58 s each on 16 vCPUs (AMD EPYC).", "PBEsol single point on the perfect supercell in our DFT code (216 atoms): 51 s on 16 vCPUs (AMD EPYC).", "RPBE single point on the perfect supercell in our DFT code (216 atoms): 58 s on 16 vCPUs (AMD EPYC).", "r²SCAN stresses of the perfect crystal, for its volume, in our DFT code (1 atoms): 6 s on 8 vCPUs (AMD EPYC)."]}